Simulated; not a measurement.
{"formula": "Hf2TaVGe2", "space_group": "Immm", "property": "optical response and colour of a metal", "method": {"name": "r²SCAN", "program": "dft", "known_error": "In our tests on 21 metals, its reflectance near 633 nm missed the measured one by 4 percentage points in the median, but by 19 to 28 in copper, TiN and AuAl₂, and in an earlier test by 38 in VN."}, "notes": ["The spectrum is that of independent particles, without local fields or spin–orbit coupling. The free electrons' damping isn't calculated, but taken as 0.1 eV. The transitions between bands are smeared by 0.1 eV, and their lifetimes, which would smooth peaks and dips, are left out.", "A reflectance is a flat surface's at normal incidence, and the colour is that of its mirror reflection in daylight. They and ε are means over polarisations. The film is free-standing and has that mean ε, and the sunlight is AM1.5G. The sphere is far smaller than the wavelength, and a value for a range is a mean over photon energy.", "The lowest plasmon is taken as the first energy at which ε₁ rises through zero with an ε₂ under 2, or under 5 if that zero is sharp. The strongest peak of energy loss can lie far higher. Over 8 eV ε₁ often grazes zero, so the plasmon can be many eV wide, and another zero could have counted. Its energy hasn't been tested against measurement."], "structure": {"cell": {"a": 3.648, "b": 3.889, "c": 14.589}, "sites": [["Hf", "4i", 0, 0, 0.1772], ["Ta", "2b", 0, 0.5, 0.5], ["V", "2d", 0.5, 0, 0.5], ["Ge", "4i", 0, 0, 0.3682]], "relaxed_in": "r²SCAN", "starting_structure": "a calculated one from the Open Quantum Materials Database"}, "values": {"unscreened_plasma_energy_of_free_electrons_eV": 4.09, "least_unscreened_plasma_energy_over_polarisations_eV": 3.43, "polarisation_of_plasmon_and_onset": "along a", "lowest_plasmon_eV": 19.44, "interband_onset_eV": null, "reflectance_percent": {"450 nm": 48, "550 nm": 53, "633 nm": 56, "650 nm": 56}, "permittivity_at_633_nm": {"ε1": 1.3, "ε2": 24}, "interband_ε2": {"0.5 eV": 39, "0.75 eV": 34, "1 eV": 31, "1.25 eV": 29, "1.5 eV": 25, "2 eV": 23, "3 eV": 14, "5 eV": 10}, "colour_CIELAB": {"L*": 78, "a*": 0, "b*": 5, "C*": 5}, "sunlight_absorbed_by_an_opaque_piece_percent": 44, "daylight_through_a_10_nm_film_percent": 22, "width_of_hyperbolic_range_eV": 0.0, "absorption_of_a_small_sphere_in_water_um2_per_um3": {"400 to 700 nm": 14, "700 to 1350 nm": 4.9}, "mean_interband_ε2_from_800_to_2500_nm": 31}, "ground_state": {"method": "r²SCAN", "program": "dft", "energy_above_hull_meV_per_atom": 0, "magnetic_order": "none"}, "notes_on_the_results": {"notes": ["The free electrons' plasma energy is 4.09 eV (4.6 along a, 4.1 along b and 3.4 along c). The plasmon is given for light polarised along a, where the crystal conducts best. That polarisation's ε₁ first rises through zero at 1.52 eV, but with an ε₂ of 21 that is too damped to count as a plasmon. The lowest zero that is sharp, or has little loss, is the plasmon at 19.44 eV.", "Up to 8 eV, the mean ε₂ of the transitions between bands has a local peak of 11 at 6.9 eV. For light polarised along a, the ε₂ of the transitions between bands is already over 1 at 0.3 eV, the lowest energy that is looked at, so no onset is given. A clear window, in which it stays under 1 just above the plasmon, is looked for only where the plasmon lies under 5 eV.", "At 633 nm, depending on the polarisation, it reflects 52% along a, 59% along b and 56% along c, a contrast of 7 points.", "The absorption of a small sphere of it in water has no strong, clear peak between 0.5 and 5 eV, but rises to 47 μm² per μm³ by 5 eV. The sphere's plasmon needs ε₁ near −3.5 and a small ε₂.", "From 0.59 eV to 1.52 eV, ε₁ is negative for one polarisation and positive for another, and that is the widest of several such stretches. But to count as hyperbolic it has to be larger in size than ε₂ in both, and no such range is 0.05 eV wide. Within that stretch it comes nearest at 0.86 eV, where ε is −13 + 37i along a, 1.6 + 33i along b and 11 + 34i along c."]}, "run_times": {"this_property": ["r²SCAN single point with independent-particle optics (6 atoms, 576 k-points, 106 bands, k·p interpolation between the k-points): 79 s on 4 vCPUs (AMD EPYC)."]}}